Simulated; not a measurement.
{"formula": "Zr4Ni3Ir", "space_group": "Pmm2", "property": "Bader charges", "method": {"name": "r²SCAN, with Bader's analysis of the density", "program": "our DFT code", "known_error": "In our tests on over 100 crystals, our DFT code's and VASP's mean charges of an element differed by 0.01 e in the median, and by about 0.3 e at most, in perchlorates, where our DFT code's match a calculation with all the electrons."}, "notes": ["Sites are numbered by element in the order of the structure's list, and are given only where an element's atoms differ by 0.05 e or more.", "A Bader charge is not an oxidation state: in a salt it's usually smaller, and in an alloy it also counts how the atoms share the space.", "Our own script averages the atoms' charges, and gives any maximum of the density on a bond between two like atoms of a non-metal or metalloid to those atoms.", "Electrons between the atoms, as in an electride, count as an atom's unless the density has a maximum there.", "The values leave out spin–orbit coupling."], "structure": {"cell": {"a": 3.309, "b": 4.125, "c": 10.019}, "sites": [["Zr", "1a", 0, 0, 0], ["Zr", "1b", 0, 0.5, 0.2855], ["Zr", "1c", 0.5, 0, 0.5041], ["Zr", "1d", 0.5, 0.5, 0.7781], ["Ni", "1a", 0, 0, 0.7214], ["Ni", "1b", 0, 0.5, 0.5603], ["Ni", "1c", 0.5, 0, 0.2368], ["Ir", "1d", 0.5, 0.5, 0.0557]], "relaxed_in": "r²SCAN", "starting_structure": "a calculated one from the Alexandria database"}, "values": {"mean_charges_e": {"Zr": 1.52, "Ni": -1.36, "Ir": -1.99}, "charges_of_unlike_sites_e": {"Zr1": 1.6, "Zr2": 1.52, "Zr3": 1.46, "Zr4": 1.51, "Ni1": -1.41, "Ni2": -1.43, "Ni3": -1.24}, "mean_basin_volumes_Å3": {"Zr": 14.3, "Ni": 18.5, "Ir": 24.1}}, "ground_state": {"method": "r²SCAN", "program": "our DFT code", "energy_above_hull_meV_per_atom": 9, "magnetic_order": "none"}, "run_times": {"this_property": ["Our DFT code, r²SCAN single point with Bader charges (8 atoms, 672 k-points): 73 s on 4 vCPUs (AMD EPYC)."]}}